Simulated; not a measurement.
{"formula": "Na2Mg2BiP", "space_group": "P4mm", "property": "spin–orbit splittings at the band edges", "method": {"name": "r²SCAN with spin–orbit coupling", "program": "dft", "known_error": "In our tests on 11 semiconductors with no atom heavier than tellurium, r²SCAN's split-off energies were typically 5% under the measured ones (in Carrier and Wei, arXiv:cond-mat/0403409), while its gaps are usually too narrow, and its spin splittings have had only one test against measurement (Sakano et al., arXiv:1205.3005)."}, "notes": ["The bands, and so the gap, were made self-consistent with spin–orbit coupling, with no atom moved.", "Coordinates of k are in the reciprocal axes of the conventional cell.", "The remaining notes are on the crystal's structure and ground state.", "The ground state's two gaps alone don't show whether spin–orbit coupling has inverted the bands.", "Without spin–orbit coupling, the gap in r²SCAN of a compound of Pb, Bi or Po can be far wider than the real one, as it is in PbTe and Bi₂Te₃.", "With spin–orbit coupling a gap in r²SCAN is usually too narrow, unless the bands are inverted, so it needn't be nearer the real one than the gap without."], "caution": "Some of these results are doubtful; see the notes after them.", "values": {"r²SCAN_gap_without_the_coupling_eV": 0.89, "r²SCAN_gap_with_the_coupling_eV": 0.51, "valence_top_at": "Γ", "conduction_bottom_at": "near k = (0.01, 0.01, 0)", "valence_spin_splitting_meV": 0, "valence_spin_splitting_coefficient_α_eV_Å": "under 0.05", "conduction_spin_splitting_meV": 36, "conduction_spin_splitting_coefficient_α_eV_Å": 0.91}, "structure": {"cell": {"a": 4.505, "c": 7.382}, "sites": [["Na", "1a", 0, 0, 0], ["Na", "1b", 0.5, 0.5, 0.2686], ["Mg", "2c", 0.5, 0, 0.6664], ["Bi", "1a", 0, 0, 0.4188], ["P", "1b", 0.5, 0.5, 0.8578]], "relaxed_in": "r²SCAN", "starting_structure": "a calculated one from the Open Quantum Materials Database"}, "ground_state": {"method": "r²SCAN", "program": "dft", "energy_above_hull_meV_per_atom": 46, "magnetic_order": "none"}, "notes_on_the_results": {"notes": ["In so narrow a gap the coupling may have inverted the bands, which this calculation doesn't check.", "Without the coupling, neither edge is a threefold level that lies clear of the other bands, so no split-off energy is given.", "Spins at the valence edge: the band's two branches lie within 1 meV of each other. Near Γ they have no splitting that is linear in k, or one with a coefficient under 0.05 eV Å. The fit gives about 0.013, which is too small to be resolved here.", "Spins at the conduction edge: the band's two branches lie 36 meV apart. The edge lies 0.021 Å⁻¹ from Γ, where time reversal makes them meet, and 6.9 meV lower than the band there. Near Γ they part by 2αk, with a linear coefficient α of 0.91 eV Å across [0 0 1] and next to nothing along it. The spins circle round the point at right angles to k, in Rashba's pattern. Their component along any one axis makes up at most 50% of their squared length, with each direction of k weighted by its splitting squared. Rashba's pattern makes up 100% of the spins' squared length, with the same weights."]}, "run_times": {"this_property": ["r²SCAN+SOC single point with band energies (6 atoms, 100 k-points, with a search for the band edges over many further k-points): 13 s on 16 vCPUs (Intel Xeon)."]}}